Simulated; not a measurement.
{"property": "energy of a planar fault", "host": "SiC", "host_structure": "wurtzite", "fault": "I2 stacking fault on (0 0 0 1)", "series": ["The I2 stacking fault on (0 0 0 1) in wurtzite crystals", "Planar faults in wurtzite SiC"], "definition": "The energy is the excess over the perfect crystal, for each unit of the fault's area. A negative energy means that the faulted crystal lies below the perfect one.", "method": "r²SCAN, with plane waves and PAW, in a periodic cell of 40 atoms with no vacuum, and one fault in its 50 Å. The stacking defines the structure, so none was searched for. The atoms and the cell relaxed along the normal, keeping the threefold symmetry. The plane waves faded out smoothly about a cutoff of 390 eV, with Gaussian smearing of 0.01 eV, and energies are taken to zero width. It was relaxed on 9×9×1 k-points, and its energy is on 15×15×1. The DFT code's search for lower electronic states ran on each final structure, and included magnetic ones. HSE06, PBEsol and LDA repeated it as single points on r²SCAN's structures, at 390, 390 and 390 eV. The structures were scaled by 1.000 for PBEsol and 0.994 for LDA, which brings the pure host to that functional's own volume. HSE06 took the coarser mesh, and its energies add r²SCAN's change from that to the finer one. TASK gave band edges alone. There is no spin–orbit coupling, and no vibration or temperature. Neighbours are listed out to 2.30 Å, or to 1.22 times the nearest one's distance if that is more.", "known_errors": "Against measured intrinsic, I2 and single Shockley faults in 20 semiconductors, the median error was 10% (6 mJ/m²) in r²SCAN, 11% in HSE06, 18% in PBEsol and 29% in LDA. r²SCAN missed by a factor of 1.7 to 4.6 in ZnO, where it was low, and in GaN, InN, BeO, ZnS and ZnSe, where it was high. Other stackings' energies weren't checked. Cells half as long again moved 14 faults' energies by 1.2 mJ/m² (0.5%) on average, and at most by 9 (2.5%).", "fault_energy_mJ_per_m2": {"r2SCAN": -43.8, "HSE06": -31.6, "PBEsol": -32.6, "LDA": -35.4}, "agreement": "The methods agree on the sign. They span 12.2, or 34% of their mean size.", "beyond_DFT": {"about": "The random-phase approximation on r²SCAN's orbitals, in the DFT code, for unrelaxed and evenly spaced layers in a cell of 16 atoms, on 11×11×2 k-points, at 570 eV with screening to 300. The estimate adds its difference from r²SCAN there to r²SCAN's relaxed energy. On 19 measured faults such estimates had a median error of 16% (4 mJ/m²), against about 10% for r²SCAN.", "in_that_cell_mJ_per_m2": {"r2SCAN": -43.0, "RPA": -44.5}, "RPA_estimate_mJ_per_m2": -45.3}, "band_edges": {"about": "These are one-electron levels of the repeated cell, with no exciton. Each shift is from the perfect crystal's edge, aligned by the atoms' potentials midway between faults, and a narrowing over the gap means that the bands overlap. r²SCAN looked for the edges at the crystal's valleys and along lines of the plane's zone, and the other functionals took its best k-points, which are in the cell's first two reciprocal vectors. A share is a level's within 6 Å of a fault's middle, where 25% of the atoms lie. A level that the fault binds weakly or repels depends on the faults' spacing, and on the field that their steps of potential leave between them. A shift away from the gap comes from the repetition, and a lone fault has none. Against 12 measured falls of an exciton's energy at stacking faults, HSE06's narrowing had a median error of 23% (0.03 eV). It was within 15% for six of seven faults in 4H-SiC and 78% too large for the (4,1) fault, and 31 to 52% too small in GaN, ZnO and GaAs. Other boundaries' levels weren't checked. Cells half as long again moved five narrowings by 0.02 eV (14%) on average, and more than doubled 3C-SiC's, which is polar.", "HSE06": {"perfect_gap_eV": 3.16, "narrowing_eV": 0.324, "last_filled_level": {"shift_eV": 0.04, "share_near_a_fault": 0.21, "k_in_the_plane": [0.0, 0.0]}, "first_empty_level": {"shift_eV": -0.284, "share_near_a_fault": 0.97, "k_in_the_plane": [0.5, 0.0]}}, "r2SCAN": {"perfect_gap_eV": 2.659, "narrowing_eV": 0.334, "last_filled_level": {"shift_eV": 0.041, "share_near_a_fault": 0.22, "k_in_the_plane": [0.0, 0.0]}, "first_empty_level": {"shift_eV": -0.293, "share_near_a_fault": 0.97, "k_in_the_plane": [0.5, 0.0]}}, "TASK": {"perfect_gap_eV": 3.053, "narrowing_eV": 0.393, "last_filled_level": {"shift_eV": 0.05, "share_near_a_fault": 0.23, "k_in_the_plane": [0.0, 0.0]}, "first_empty_level": {"shift_eV": -0.343, "share_near_a_fault": 0.97, "k_in_the_plane": [0.5, 0.0]}}, "agreement_on_the_narrowing": "The methods agree on the sign. They span 0.069, or 20% of their mean size."}, "rise_in_an_electron's_potential_energy_across_the_fault_towards_the_cation_face_eV": {"r2SCAN": -0.254, "HSE06": -0.255, "PBEsol": -0.25, "LDA": -0.251}, "at_the_fault_r2SCAN": {"energy_for_each_cell_of_the_plane_meV": -22.4, "area_of_that_cell_ang2": 8.19, "on_the_coarser_mesh_mJ_per_m2": -43.8, "expansion_along_the_normal_ang": -0.016, "before_relaxing_mJ_per_m2": -42.0, "layers_by_cubic_or_hexagonal_stacking": "hhhhhhhhhcchhhhhhhhh", "nearest_inequivalent_atoms": [{"element": "C", "height_ang": -5.35, "stacking": "hexagonal", "neighbours_ang": "3 Si at 1.883, 1 Si at 1.896", "bader_charge_e": -2.9}, {"element": "Si", "height_ang": -4.73, "stacking": "hexagonal", "neighbours_ang": "3 C at 1.883, 1 C at 1.897", "bader_charge_e": 2.9}, {"element": "C", "height_ang": -2.83, "stacking": "hexagonal", "neighbours_ang": "3 Si at 1.881, 1 Si at 1.897", "bader_charge_e": -2.89}, {"element": "Si", "height_ang": -2.21, "stacking": "cubic", "neighbours_ang": "3 C at 1.881, 1 C at 1.892", "bader_charge_e": 2.9}, {"element": "C", "height_ang": -0.32, "stacking": "cubic", "neighbours_ang": "3 Si at 1.882, 1 Si at 1.892", "bader_charge_e": -2.89}, {"element": "Si", "height_ang": 0.31, "stacking": "cubic", "neighbours_ang": "3 C at 1.882, 1 C at 1.892", "bader_charge_e": 2.89}, {"element": "C", "height_ang": 2.2, "stacking": "cubic", "neighbours_ang": "3 Si at 1.883, 1 Si at 1.892", "bader_charge_e": -2.9}, {"element": "Si", "height_ang": 2.83, "stacking": "hexagonal", "neighbours_ang": "3 C at 1.883, 1 C at 1.897", "bader_charge_e": 2.89}, {"element": "C", "height_ang": 4.73, "stacking": "hexagonal", "neighbours_ang": "3 Si at 1.883, 1 Si at 1.897", "bader_charge_e": -2.9}, {"element": "Si", "height_ang": 5.35, "stacking": "hexagonal", "neighbours_ang": "3 C at 1.883, 1 C at 1.897", "bader_charge_e": 2.9}]}, "perfect_crystal_r2SCAN": {"space_group": "P6_3mc (186)", "unstrained_cell_to_which_the_indices_refer": {"a_ang": 3.075, "b_ang": 3.075, "c_ang": 5.048, "alpha": 90.0, "beta": 90.0, "gamma": 120.0}, "bulk_modulus_at_fixed_shape_and_sites_GPa": 227, "unstrained_gap_eV": 2.66, "atoms": [{"element": "C", "neighbours_ang": "3 Si at 1.883, 1 Si at 1.897", "bader_charge_e": -2.9}, {"element": "Si", "neighbours_ang": "3 C at 1.883, 1 C at 1.897", "bader_charge_e": 2.9}]}, "structure_r2SCAN": {"space_group": "R3m (160)", "cell_ang": [[3.075, 0.0, 0.0], [1.538, 2.663, 0.0], [-1.538, -0.888, 50.466]], "atoms_ang": ["Si 0.000 0.000 0.009", "C 0.000 0.000 1.905", "Si 1.538 0.888 2.533", "C 1.538 0.888 4.430", "Si 0.000 0.000 5.057", "C 0.000 0.000 6.954", "Si 1.538 0.888 7.581", "C 1.538 0.888 9.478", "Si 0.000 0.000 10.106", "C 0.000 0.000 12.002", "Si 1.538 0.888 12.630", "C 1.538 0.888 14.526", "Si 0.000 0.000 15.154", "C 0.000 0.000 17.050", "Si 1.538 0.888 17.678", "C 1.538 0.888 19.574", "Si 0.000 0.000 20.202", "C 0.000 0.000 22.099", "Si 1.538 0.888 22.721", "C 1.538 0.888 24.613", "Si 3.075 1.776 25.237", "C 3.075 1.776 27.129", "Si 0.000 0.000 27.758", "C 0.000 0.000 29.655", "Si 3.075 1.776 30.281", "C 3.075 1.776 32.178", "Si 0.000 0.000 32.806", "C 0.000 0.000 34.702", "Si 3.075 1.776 35.330", "C 3.075 1.776 37.226", "Si 0.000 0.000 37.854", "C 0.000 0.000 39.750", "Si 3.075 1.776 40.378", "C 3.075 1.776 42.275", "Si 0.000 0.000 42.902", "C 0.000 0.000 44.799", "Si 3.075 1.776 45.426", "C 3.075 1.776 47.323", "Si 0.000 0.000 47.951", "C 0.000 0.000 49.847"]}, "run_times": ["r²SCAN relaxation of the perfect crystal, in the DFT code (4 atoms): 8 s on 8 vCPUs (AMD EPYC).", "r²SCAN relaxation of a fault, with single points of it and of the perfect crystal, in the DFT code (40 atoms): 231 s on 16 vCPUs (AMD EPYC 9755).", "HSE06 single points on r²SCAN's structures, in the DFT code (40 atoms): 433 s on 16 vCPUs (Intel Xeon 6975P-C).", "PBEsol search for the perfect crystal's volume, in the DFT code (4 atoms): 11 s on 8 vCPUs (Intel Xeon).", "PBEsol single points on r²SCAN's structures, in the DFT code (40 atoms): 85 s on 16 vCPUs (Intel Xeon 6975P-C).", "LDA search for the perfect crystal's volume, in the DFT code (4 atoms): 10 s on 8 vCPUs (Intel Xeon).", "LDA single points on r²SCAN's structures, in the DFT code (40 atoms): 80 s on 16 vCPUs (Intel Xeon 6975P-C).", "TASK single points on r²SCAN's structures, in the DFT code (40 atoms): 228 s on 16 vCPUs (Intel Xeon 6975P-C).", "r²SCAN single points with the RPA's energy, on short unrelaxed cells, in the DFT code (16 atoms): 1,114 s on 32 vCPUs (Intel Xeon)."]}